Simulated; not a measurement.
{"formula": "KCoF4", "space_group": "Cmcm", "property": "orbital make-up of the electronic states", "method": {"name": "r²SCAN+U (U = 2.3 eV on Co), with Löwdin's projections of the states", "program": "our DFT code", "known_error": "In our tests on eleven compounds of Cr to Ni, VASP's U, which acts on other orbitals than our DFT code's, gave the d states 1 to 9 points more of the valence edge, in one made the lowest empty state another band's, and moved the d states' centre up by up to 0.4 eV and the anion's p down by up to 0.6 in the five where those were compared, while another choice of orbitals often changes a share by 10 to 60% of itself."}, "notes": ["Our DFT code projects the states on free atoms' orbitals, made orthogonal by Löwdin's method, and our own script averages over energy, so counts and shares are approximate.", "A shell's centre is the mean energy of the middle 80% of its filled states, over all its element's atoms, and its marks are the means around their 10% and 90% points. Its count includes its share of the bonds, so a formally empty shell has one too.", "What a shell has below the lowest energy that is counted, as in the 2s bands of N, O and F, is left out, so its count can be short.", "Energies are from the valence-band top, and states are counted down to −12 eV, or −17 for K 3p. A shell may have gaps between its marks, so its centre is a mean and needn't be a level. Weight in a distant band can pull a mark far out, and the centre too.", "The U lowers the filled states of the shell that it acts on and raises the empty ones, so these figures depend on its size.", "The shares of the highest filled and the lowest empty state are means over any states that are degenerate with them. Those within 0.3 eV can differ, since a flatter band nearby can outweigh that state.", "The rest of the states lies in shells that aren't named, such as most elements' outer s, or in no orbital, as between the atoms. Most metals' empty p shells aren't projected on, so their neighbours' counts and shares take in part of that weight.", "The remaining notes are on the crystal's structure and ground state.", "In our tests on five chlorides and bromides, the gap in r²SCAN with a U was up to 1.5 eV too narrow. We have tested no fluoride, whose gap may be several eV too narrow.", "r²SCAN+U can choose the wrong magnetic order, or give one to a crystal that really has none."], "caution": "The crystal's structure or ground state is in some doubt; see the notes after the results.", "structure": {"cell": {"a": 3.953, "b": 11.684, "c": 7.676}, "sites": [["K", "4c", 0, 0.2762, 0.25], ["Co", "4a", 0, 0, 0], ["F", "4b", 0, 0.5, 0], ["F", "4c", 0, 0.0378, 0.25], ["F", "8f", 0, 0.153, 0.5484]], "relaxed_in": "r²SCAN+U (U = 2.3 eV on Co)", "starting_structure": "a calculated one, made by putting other elements into a structure from the Materials Project or the Crystallography Open Database and relaxing it with the learned potential PET-OMat"}, "values": {"filled_shells": {"K 3p": {"electrons_per_atom": 6.0, "centre_eV": -9.63, "lower_mark_eV": -9.7, "upper_mark_eV": -9.6}, "Co 3d": {"electrons_per_atom": 6.6, "centre_eV": -4.21, "lower_mark_eV": -6.3, "upper_mark_eV": -0.5}, "F 2p": {"electrons_per_atom": 5.7, "centre_eV": -1.99, "lower_mark_eV": -4.2, "upper_mark_eV": -0.7}}, "shares_within_0.3_eV_of_the_valence_band_top_percent": {"F 2p": 58, "Co 3d": 41, "the rest": 1}, "shares_within_0.3_eV_of_the_conduction_band_bottom_percent": {"Co 3d": 88, "F 2p": 12, "the rest": 1}, "shares_of_the_highest_filled_state_percent": {"F 2p": 50, "Co 3d": 49}, "shares_of_the_lowest_empty_state_percent": {"Co 3d": 88, "F 2p": 11, "the rest": 1}}, "ground_state": {"method": "r²SCAN+U", "program": "our DFT code", "energy_above_hull_meV_per_atom": 9, "magnetic_order": "antiferromagnetic"}, "notes_on_the_results": {"notes": ["The highest energy at which K 3p holds most of the states is −9.56 eV, and the next band begins 2.95 eV above that.", "The remaining notes are on the crystal's structure and ground state.", "The crystal lies 9 meV per atom above another structure of this formula, one built by analogy with a form of KMnF₄, in space group Pbcm.", "The electrons with a U may settle in several states, and this is the lowest that a search found in this cell."]}, "run_times": {"this_property": ["Our DFT code, r²SCAN+U single point with density of states (24 atoms, 80 k-points, 640-point k-mesh for the density of states, spin-polarised): 2.1 min on 16 vCPUs (Intel Xeon)."]}}